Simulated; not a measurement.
{"formula": "InGa3O6", "space_group": "Cm", "property": "second-order optical susceptibility", "method": {"name": "r²SCAN perturbation theory to third order, for the electrons at low frequency with the ions held", "program": "The DFT code, with our own scripts for the figures over directions", "known_error": "In our tests on 17 crystals with gaps over 1.5 eV in r²SCAN, a main entry was typically 15% from the one measured with infrared light and at worst 3 times it, in NaNO₂, and small entries were far rougher."}, "notes": ["The response has local fields but no excitons, and keeps r²SCAN's own gap, which is about 2.3 eV on its k-mesh, though a mesh can miss the band edges.", "d is half of χ⁽²⁾, in Voigt's notation with x along a, y along b and z normal to both. Symmetry, and Kleinman's at low frequency, gives the entries that aren't listed, and all change sign in the inverted crystal.", "A powder's d is Kurtz and Perry's root mean square over orientations, which ignores phase matching. The largest d is a size, without its sign.", "Miller's ratio is the powder's d over the cube of the mean linear susceptibility.", "The remaining notes are on the crystal's structure and ground state.", "The gap of an oxide of Zn, Cd, In or tetravalent Sn in r²SCAN is often half the real one."], "caution": "The crystal's structure or ground state is in some doubt; see the notes after the results.", "structure": {"cell": {"a": 11.506, "b": 3.174, "c": 6.763, "beta": 109.02}, "sites": [["In", "2a", 0, 0, 0], ["Ga", "2a", 0.2506, 0, 0.656], ["Ga", "2a", 0.4943, 0, 0.5226], ["Ga", "2a", 0.7876, 0, 0.2452], ["O", "2a", 0.3602, 0, 0.9164], ["O", "2a", 0.3065, 0, 0.4133], ["O", "2a", 0.6669, 0, 0.5822], ["O", "2a", 0.6329, 0, 0.074], ["O", "2a", 0.9572, 0, 0.291], ["O", "2a", 0.9924, 0, 0.6826]], "relaxed_in": "r²SCAN", "starting_structure": "a calculated one from the Alexandria database"}, "values": {"powder_d_pm_per_V": 1.3, "largest_d_with_pump_and_harmonic_polarised_alike_pm_per_V": 2.59, "light_polarised_for_that_d": "at θ = 82° from z and φ = 0° from x", "d_pm_per_V": {"d11": -2.5, "d32": -1.03, "d33": 0.49, "d31": -0.46, "d13": 0.25, "d12": -0.18}, "refractive_indices_for_light_polarised": {"at θ = 42° from z and φ = 180° from x": 1.939, "along b": 1.978, "at θ = 48° from z and φ = 0° from x": 1.994}, "miller_ratio_pm_per_V": 0.054}, "ground_state": {"method": "r²SCAN", "program": "dft", "energy_above_hull_meV_per_atom": 96, "magnetic_order": "none"}, "notes_on_the_results": {"notes": ["The remaining notes are on the crystal's structure and ground state.", "The crystal's relaxation moved far from the starting structure."]}, "run_times": {"this_property": ["r²SCAN DFPT Raman tensors and χ⁽²⁾ with their ground state (10 atoms, 196 k-points, 500-point k-mesh for the density and further k-points of its own for the field's response): 1.7 min on 16 vCPUs (AMD EPYC)."]}}